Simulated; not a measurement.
{"formula": "ZnTaO3", "space_group": "P-1", "property": "Seebeck coefficient against doping and temperature", "of": {"carriers": "electrons"}, "method": {"name": "Boltzmann equation at a constant relaxation time, on r²SCAN's bands with spin–orbit coupling", "program": "The DFT code and BoltzTraP2 26.3.1", "known_error": "In our only tests with gaps over 1 eV in r²SCAN, on three oxides and TiCoSb, whose gaps reach 2.2 eV, it fell short of all 14 measured coefficients, typically by a third. Our checks add no k-points between the lines that a note describes, so a value can occasionally be off by several times what they show, above all where many bands cross near an edge, as in a supercell."}, "notes": ["Each mass is that of one parabolic band with as many electrons and the same conductivity or Seebeck coefficient.", "While one sign of carrier conducts, the coefficient depends on how the relaxation time changes with energy, and not on its length. The second set of values has scattering in proportion to the density of states, which in doped crystals missed measurements by more, nearly always falling short, and sometimes had the wrong sign.", "Doping only moves the Fermi level in the static crystal's bands, which is crude at 10²¹ per cm³. Phonon drag and polarons are left out, and whether the crystal can be so doped or so heated isn't calculated.", "The remaining notes are on the crystal's structure and ground state.", "The gap of an oxide of Zn, Cd, In or tetravalent Sn in r²SCAN is often half the real one."], "caution": "Some of these results are doubtful; see the notes after them.", "values": {"net_doping_per_cm3": [1e+18, 1e+19, 1e+20, 1e+21], "seebeck_coefficient_microvolt_per_K": {"300 K": [-498, -301, -124, -45], "600 K": [-605, -408, -223, -87], "900 K": [-674, -476, -285, -125]}, "seebeck_coefficient_with_scattering_by_density_of_states_microvolt_per_K": {"300 K": [-466, -270, -78, -37], "600 K": [-535, -337, -144, -43], "900 K": [-590, -392, -199, -58]}, "seebeck_coefficient_by_axis_microvolt_per_K": {"best conducting": {"300 K": [-495, -298, -118, -48], "600 K": [-592, -395, -210, -87], "900 K": [-669, -472, -283, -126]}, "second": {"300 K": [-501, -305, -132, -40], "600 K": [-618, -421, -236, -86], "900 K": [-678, -480, -284, -121]}, "third": {"300 K": [-463, -274, -206, -70], "600 K": [-698, -503, -323, -127], "900 K": [-761, -563, -366, -166]}}, "conductivity_over_relaxation_time_1e18_per_ohm_m_s": {"300 K": [0.052, 0.52, 5.0, 35], "600 K": [0.046, 0.46, 4.4, 34], "900 K": [0.04, 0.4, 3.9, 32]}, "conductivity_over_relaxation_time_by_axis_1e18_per_ohm_m_s": {"best conducting": {"300 K": [0.09, 0.9, 8.6, 58], "600 K": [0.075, 0.75, 7.0, 55], "900 K": [0.062, 0.62, 6.0, 50]}, "second": {"300 K": [0.065, 0.64, 6.3, 46], "600 K": [0.061, 0.61, 6.0, 46], "900 K": [0.056, 0.56, 5.5, 44]}, "third": {"300 K": [0.00088, 0.0082, 0.062, 1.8], "600 K": [0.0011, 0.011, 0.12, 1.9], "900 K": [0.0014, 0.014, 0.15, 1.9]}}, "undoped_seebeck_coefficient_microvolt_per_K": {"900 K": -344}, "undoped_seebeck_coefficient_with_scattering_by_density_of_states_microvolt_per_K": {"900 K": -697}, "undoped_seebeck_coefficient_by_axis_microvolt_per_K": {"best conducting": {"900 K": -9}, "second": {"900 K": -971}, "third": {"900 K": -570}}, "undoped_conductivity_over_relaxation_time_1e18_per_ohm_m_s": {"900 K": 2.6e-05}, "undoped_conductivity_over_relaxation_time_by_axis_1e18_per_ohm_m_s": {"best conducting": {"900 K": 5e-05}, "second": {"900 K": 2.7e-05}, "third": {"900 K": 8.6e-07}}, "undoped_carriers_of_each_sign_per_cm3": {"900 K": 410000000000000.0}, "fermi_level_above_the_conduction_band_bottom_eV": {"300 K": [-0.09, -0.02, 0.06, 0.24], "600 K": [-0.23, -0.11, 0.02, 0.23], "900 K": [-0.41, -0.23, -0.04, 0.21]}, "conductivity_mass_in_electron_masses": {"300 K": [0.54, 0.54, 0.57, 0.8], "600 K": [0.61, 0.62, 0.64, 0.82], "900 K": [0.7, 0.71, 0.73, 0.88]}, "seebeck_mass_in_electron_masses": {"300 K": [1.0, 1.0, 1.0, 1.5], "600 K": [1.2, 1.2, 1.3, 1.5], "900 K": [1.4, 1.4, 1.4, 1.6]}, "highest_power_factor_over_relaxation_time_1e10_W_per_m_K2_s": {"300 K": 11, "600 K": 29, "900 K": 51}, "doping_at_that_power_factor_per_cm3": {"300 K": 4e+20, "600 K": 5e+20, "900 K": 8e+20}, "seebeck_coefficient_at_that_power_factor_microvolt_per_K": {"300 K": -77, "600 K": -126, "900 K": -141}, "with_a_coefficient_of_at_least_100_microvolt_per_K": {"highest_power_factor_over_relaxation_time_1e10_W_per_m_K2_s": {"300 K": 8.5}, "doping_at_that_power_factor_per_cm3": {"300 K": 2e+20}, "seebeck_coefficient_at_that_power_factor_microvolt_per_K": {"300 K": -100}}, "gap_of_these_bands_eV": 2.09}, "structure": {"cell": {"a": 3.841, "b": 3.895, "c": 9.362, "alpha": 89.49, "beta": 78.11, "gamma": 87.16}, "sites": [["Zn", "2i", 0.223, 0.2854, 0.0046], ["Ta", "2i", 0.3246, 0.9655, 0.3519], ["O", "2i", 0.2027, 0.0055, 0.5926], ["O", "2i", 0.3285, 0.4876, 0.3537], ["O", "2i", 0.4244, 0.9919, 0.1449]], "relaxed_in": "r²SCAN", "starting_structure": "a calculated one from the Alexandria database"}, "ground_state": {"method": "r²SCAN", "program": "dft", "energy_above_hull_meV_per_atom": 122, "magnetic_order": "none"}, "notes_on_the_results": {"notes": ["The bands have a gap of 2.09 eV, against a gap of 2.10 eV without spin–orbit coupling.", "Within 0.3 eV of their bottom, the conduction bands have minima at Γ (one valley), at a point near k = (0.47, −0.11, 0.19) (2 valleys, 0.12 eV higher) and at the zone-boundary point k = (0, 0.5, 0) (one valley, 0.26 eV higher). Here k is in the reciprocal axes of the conventional cell. Valleys with a barrier of under 15 meV between them count as one. Where two bands cross, the interpolation can make the crossing look like a valley.", "The sums count the calculated bands' states within 1.2 eV of the band edges, with BoltzTraP2's limit on the Fermi function's argument (fd._FD_XMAX) set to 60. For the second set, our script finds the mean squared velocity at each energy in bins of 0.005 meV, on up to eight randomly shifted k-meshes.", "BoltzTraP2 interpolated the bands from 1,476 k-points that symmetry leaves distinct, and misses further points near the edges by about 1 meV. The crystal's lattice planes lie up to 9.2 Å apart, so each k-point near a band edge was put on a line of 12 across the zone, at right angles to those planes. As a check, the sums were repeated with lines of half as many, and with a Fourier series that is smoother from one line to the next, each time with other random shifts. That changes the given tables of Seebeck coefficients and conductivities by 1% or less, with a coefficient's size taken as at least 86 μV/K and at most 500.", "The undoped values hang on the gap, and the coefficient above all on the assumption that electrons and holes have the same relaxation time. At 900 K they hold only for a perfect crystal, since a real one's defects can outnumber so few carriers. At 300 and 600 K so few carriers cross the gap that they aren't given.", "The values without an axis are for grains of all orientations side by side. In so low a symmetry the axes are the conductivity's principal ones, which are found anew at each doping and temperature. It can conduct under 5% as well along the third as it does at best, so the coefficient there is of little use.", "The highest power factor is sought among the dopings of 10¹⁷ to 10²¹ per cm³ that give the coefficient the carriers' own sign, and leave the Fermi level within 0.5 eV of the gap. At 300 K its coefficient is under 100 μV/K in size, so the carriers' own conduction of heat would leave a poor thermoelectric."]}, "run_times": {"this_property": ["r²SCAN+SOC single point with band energies, 3 runs (10 atoms, 72 k-points): from 27 s (bands at 146 k-points) to 32 s (bands at 303 k-points) on 16 vCPUs (AMD EPYC), summing to 87 s.", "r²SCAN+SOC single point with band energies, 4 runs (10 atoms, 72 k-points, bands at 201 k-points): 76 to 97 s each on 4 vCPUs (Intel Xeon), summing to 5.6 min.", "BoltzTraP2, band interpolation and Boltzmann transport, 3 runs (10 atoms, 6 bands): from 22 s (942 irreducible k-points) to 38 s (1,476 irreducible k-points) on 4 vCPUs (AMD EPYC), summing to 92 s.", "BoltzTraP2, band interpolation and search for valleys (10 atoms, 6 bands, 678 irreducible k-points): 13 s on 4 vCPUs (AMD EPYC).", "Together these used 53 vCPU-minutes."]}}